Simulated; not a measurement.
{"formula": "Tl2(C2H2O4)(C2O4)", "space_group": "P2_1/c", "property": "effective masses", "method": {"name": "r²SCAN+rVV10 without spin–orbit coupling or phonons, as the bare bands' conductivity masses, averaged over each edge's carriers at 300 K", "program": "The DFT code and BoltzTraP2 26.3.1"}, "notes": ["A carrier's mass is the harmonic mean over directions.", "The distance to the next band is the least at one k-point, among the states within 0.1 eV of the edge.", "A density-of-states mass gives the effective density of states at 300 K, and can lie under the conductivity mass where a band isn't parabolic.", "Spin–orbit coupling on its heavy atoms can change the masses markedly.", "Coordinates of k are in the reciprocal axes of the conventional cell.", "The remaining notes are on the crystal's structure and ground state.", "The gap in r²SCAN+rVV10 is typically 20 to 30% too narrow, by our tests."], "caution": "Some of these results are doubtful; see the notes after them.", "values": {"electron_mass_mₑ": 3.1, "electron_masses_by_direction_mₑ": {"at 14° from a": 2.7, "at 14° from the normal to the ab plane": 3.0, "along b": 3.7}, "electron_density_of_states_mass_mₑ": 2.4, "effective_density_of_conduction_states_at_300_K_per_cm3": 9.4e+19, "conduction_bottom_at": "Γ", "distance_to_the_next_conduction_band_eV": 0.06, "hole_mass_mₑ": 4.6, "hole_masses_by_direction_mₑ": {"at 6° from the normal to the ab plane": 2.4, "along b": 7.8, "at 6° from a": 9.2}, "hole_density_of_states_mass_mₑ": 6.3, "effective_density_of_valence_states_at_300_K_per_cm3": 3.9e+20, "valence_top_at": "near k = (0.03, 0, 0.45)", "distance_to_the_next_valence_band_eV": 0.0}, "structure": {"cell": {"a": 10.292, "b": 6.253, "c": 6.119, "beta": 94.35}, "sites": [["Tl", "4e", 0.1979, 0.0443, 0.4504], ["H", "4e", 0.2989, 0.571, 0.4359], ["C", "4e", 0.0567, 0.5493, 0.4406], ["C", "4e", 0.4907, 0.5881, 0.4114], ["O", "4e", 0.0306, 0.6816, 0.2915], ["O", "4e", 0.1697, 0.0157, 0.0063], ["O", "4e", 0.371, 0.65, 0.3614], ["O", "4e", 0.4173, 0.164, 0.1749]], "relaxed_in": "r²SCAN+rVV10", "starting_structure": "a calculated one from the Materials Project"}, "ground_state": {"method": "r²SCAN+rVV10", "program": "dft", "energy_above_hull_meV_per_atom": 81, "magnetic_order": "none"}, "notes_on_the_results": {"on_the_method": {"known_error": "We have no test on bands as narrow as its electrons' and holes', whose masses depend strongly on the functional, and whose real carriers often hop as small polarons."}}, "run_times": {"this_property": ["r²SCAN+rVV10 single point with band energies, 5 runs (32 atoms, 24 k-points): from 12 s (bands at 48 k-points) to 54 s (bands at 320 k-points) on 16 vCPUs (AMD EPYC), summing to 2.4 min.", "r²SCAN+rVV10 single point with band energies (32 atoms, 24 k-points, bands at 1 k-point): 15 s on 4 vCPUs (AMD EPYC).", "BoltzTraP2, band interpolation and Boltzmann transport (32 atoms, 7 bands, 393 irreducible k-points): 4 s on 4 vCPUs (Intel Xeon).", "Together these used 40 vCPU-minutes."]}}